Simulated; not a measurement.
{"formula": "Y3RhGe2", "space_group": "Pnma", "property": "relaxed structure and formation energy", "method": {"name": "r²SCAN", "program": "dft", "known_error": "On alloys and other crystals with few anions or none in our tests, it missed measured formation enthalpies by 0.05 eV per atom and volumes by 1.5% on average. Its competing phases and elements may have used any of our builds. Put on one zero, their energies agreed within 0.13 meV per atom in nine of ten, but about one magnetic run in fifty ended in another state."}, "notes": ["A learned potential took the relaxation's first steps, and DFT finished it. No distortion of lower symmetry was looked for, except any that an order of spins or orbitals brings, so the crystal may be unstable against one.", "The hull is built from a list of measured and predicted phases of these elements, in the same method. Most of those were relaxed by a learned potential and then loosely by DFT, which in a few left the potential's cell as it was.", "In our tests the cohesive energies of 22 transition metals missed by 0.4 eV per atom on average, and a compound carries its elements' errors in proportion.", "The states at the Fermi level are averaged over about 0.1 eV.", "A label such as Y1 counts that element's sites, in the structure's order.", "The formation energy is relative to hcp Y (ferromagnetic in r²SCAN, unlike the real metal; the moments lower that metal by about 40 meV per Y atom), fcc Rh and diamond Ge.", "Our list of phases has no other structure of this formula, so none was compared."], "caution": "Some of these results are doubtful; see the notes after them.", "values": {"formation_energy_eV_per_atom": -0.989, "energy_above_hull_meV_per_atom": 11, "cohesive_energy_eV_per_atom": 5.25, "band_gap_eV": 0.0, "states_at_fermi_level_per_eV_per_atom": 0.39, "unenhanced_sommerfeld_coefficient_mJ_per_K2_per_mol_of_atoms": 0.93, "density_g_per_cm3": 6.18, "volume_Å3_per_atom": 23.06, "magnetic_order": "ferromagnetic", "kind_of_order_is_decided_in_this_method": false, "net_moment_μB_per_formula_unit": 0.37, "dimensions_of_bonding": 3, "is_polar": false, "nearest_neighbours_Å": {"Rh–Ge": 2.57, "Y–Rh": 2.81}, "neighbours": {"Y1": "1 Rh at 2.87 Å and 5 Ge (2 at 2.98, 2 at 3.00 and 1 at 3.20 Å)", "Y2": "2 Rh at 2.81 Å, 5 Ge (4 at 3.00 to 3.12 and 1 at 3.53 Å) and 3 Y (1 at 3.39 and 2 at 3.69 Å)", "Y3": "3 Rh (2 at 2.95 and 1 at 3.05 Å), 5 Ge (2 at 3.00, 1 at 3.04 and 2 at 3.12 Å) and 5 Y (1 at 3.39, 2 at 3.69 and 2 at 3.71 Å)", "Rh": "3 Ge (1 at 2.57 and 2 at 2.62 Å) and 6 Y at 2.81 to 3.05 Å", "Ge1": "1 Rh at 2.57 Å and 8 Y at 3.00 to 3.53 Å", "Ge2": "2 Rh at 2.62 Å (106° apart) and 7 Y at 2.98 to 3.12 Å"}, "lowest_mixture_of_other_formulas": [{"formula": "Y4Ge3", "space_group": "I-43d", "share_of_atoms": 0.583, "formation_energy_eV_per_atom": -1.013, "structure_is_by_analogy": true}, {"formula": "Y4Rh4Ge3", "space_group": "C2/c", "share_of_atoms": 0.306, "formation_energy_eV_per_atom": -1.022, "structure_is_by_analogy": true}, {"formula": "YRh", "space_group": "Pm-3m", "share_of_atoms": 0.111, "formation_energy_eV_per_atom": -0.874, "structure_is_from": "the Materials Project"}], "energy_above_that_mixture_meV_per_atom": 11}, "structure": {"cell": {"a": 11.679, "b": 4.194, "c": 11.298}, "sites": [["Y", "4c", 0.0546, 0.25, 0.1296], ["Y", "4c", 0.2243, 0.25, 0.8002], ["Y", "4c", 0.3799, 0.25, 0.054], ["Rh", "4c", 0.1304, 0.25, 0.371], ["Ge", "4c", 0.3113, 0.25, 0.5007], ["Ge", "4c", 0.4912, 0.25, 0.8109]], "relaxed_in": "r²SCAN", "before_relaxation": {"source": "a calculated one from the Alexandria database", "space_group": "Pnma", "cell": {"a": 11.72, "b": 4.225, "c": 11.264}, "sites": [["Y", "4c", 0.053, 0.25, 0.1292], ["Y", "4c", 0.2239, 0.25, 0.7997], ["Y", "4c", 0.3786, 0.25, 0.0551], ["Rh", "4c", 0.1306, 0.25, 0.3715], ["Ge", "4c", 0.3122, 0.25, 0.5032], ["Ge", "4c", 0.4916, 0.25, 0.8116]]}}, "notes_on_the_results": {"notes": ["The relaxed crystal is itself among the listed phases, one from Alexandria.", "The magnetic order is undecided, since a rougher run with opposed spins, which are slight within the atomic spheres, ended near or below parallel spins and wasn't followed up. DFT often gives a metal weak moments that the real one lacks, so this one's may not be real."]}, "run_times": {"relaxation_and_ground_state": ["The learned potential PET-MAD, first guess at the structure, which DFT may not use (24 atoms): 9 s on 4 vCPUs (AMD EPYC).", "r²SCAN single point, 10 runs (24 atoms): from 30 s (72 k-points, light settings) to 5.2 min (72 k-points, spin-polarised, light settings) on 4 vCPUs, summing to 19 min.", "r²SCAN single point, 3 runs (spin-polarised): from 4 s (24 atoms, 72 k-points, light settings) to 6 s (48 atoms, 45 k-points, light settings) on one H100 GPU, summing to 14 s.", "r²SCAN single point, 3 runs (24 atoms, spin-polarised, light settings): from 16 s to 34 s (both of those: 72 k-points) on 16 vCPUs, summing to 74 s.", "r²SCAN relaxation (24 atoms, 84 k-points, spin-polarised, 5 steps): 1.8 min on 4 vCPUs (AMD EPYC 9R45).", "r²SCAN relaxation (24 atoms, 84 k-points, 4 steps): 4 s on one H100 GPU.", "r²SCAN single point with band energies (24 atoms, 162 k-points, bands at 94 k-points, spin-polarised): 5 s on one H100 GPU.", "Together these used 1.7 vCPU-hours and 23 s of an H100."]}}